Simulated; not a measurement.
{"formula": "NpSbSe4", "space_group": "C2/m", "property": "relaxed structure and formation energy", "method": {"name": "r²SCAN+rVV10", "program": "dft", "known_error": "On compounds of Pa to Cm in our tests, with or without rVV10, it missed over 50 measured formation enthalpies by 0.07 to 0.08 eV per atom and 147 volumes by 2.2% on average."}, "notes": ["A learned potential took the relaxation's first steps, and DFT finished it. No distortion of lower symmetry was looked for, except any that an order of spins or orbitals brings, so the crystal may be unstable against one.", "The values with spin–orbit coupling rest on a further run, with no atom moved and the spins started along c. All the others leave it out. With Pa to Cm we haven't tested the coupling's effect on the formation energy against measurement, and it can differ much between functionals and between programs.", "The hull is built from a list of measured and predicted phases of these elements, in the same method. Most of those were relaxed by a learned potential and then loosely by DFT, which in a few left the potential's cell as it was.", "In our tests the cohesive energies of Th to Cm missed by up to 1 eV per atom.", "The states at the Fermi level are averaged over about 0.1 eV.", "A label such as Se1 counts that element's sites, in the structure's order.", "Our list of phases has no other structure of this formula, so none was compared.", "A partly filled 5f shell has several states in r²SCAN, and a calculation can end in one that is up to 0.1 eV per atom above the lowest, with another gap and another ranking of the magnetic orders.", "The moments on neptunium are the spins alone, without the orbital moment, which opposes the spin and is usually as large or larger. The real moments on neptunium, and their order, may be quite different, or they may vanish.", "Neptunium has no stable isotope, so this crystal is radioactive.", "r²SCAN puts the filled 5f levels of neptunium too high and the empty ones too low, which can close a gap.", "r²SCAN+rVV10 can give a metal moments that are too large, or that the real one lacks, and can choose the wrong order."], "values": {"formation_energy_eV_per_atom": -0.821, "energy_above_hull_meV_per_atom": 135, "cohesive_energy_eV_per_atom": 3.91, "band_gap_eV": 0.0, "states_at_fermi_level_per_eV_per_atom": 0.47, "unenhanced_sommerfeld_coefficient_mJ_per_K2_per_mol_of_atoms": 1.11, "density_g_per_cm3": 6.48, "volume_Å3_per_atom": 28.84, "magnetic_order": "antiferromagnetic", "kind_of_order_is_decided_in_this_method": true, "net_moment_μB_per_formula_unit": 0.0, "formation_energy_with_spin_orbit_eV_per_atom": -0.791, "band_gap_with_spin_orbit_eV": 0.0, "states_at_fermi_level_with_spin_orbit_per_eV_per_atom": 0.48, "dimensions_of_bonding": 2, "is_polar": false, "nearest_neighbours_Å": {"Sb–Se": 2.77, "Np–Se": 2.81}, "neighbours": {"Np": "6 Se (4 at 2.81 and 2 at 2.83 Å) [NpSe₆ octahedron]", "Sb": "6 Se (2 at 2.77 and 4 at 2.81 Å) [SbSe₆ octahedron]", "Se1": "2 Sb at 2.81 Å and 1 Np at 2.83 Å", "Se2": "1 Sb at 2.77 Å and 2 Np at 2.81 Å"}, "lowest_mixture_of_other_formulas": [{"formula": "Np2Se5", "space_group": "P4_2/nmc", "share_of_atoms": 0.583, "formation_energy_eV_per_atom": -1.431, "structure_is_from": "the Materials Project"}, {"formula": "Sb2Se3", "space_group": "Pnma", "share_of_atoms": 0.417, "formation_energy_eV_per_atom": -0.289, "structure_is_from": "the Materials Project"}], "energy_above_that_mixture_meV_per_atom": 135}, "structure": {"cell": {"a": 14.269, "b": 4.013, "c": 6.987, "beta": 120.11}, "sites": [["Np", "2a", 0, 0, 0], ["Sb", "2d", 0, 0.5, 0.5], ["Se", "4i", 0.129, 0, 0.7977], ["Se", "4i", 0.3738, 0, 0.6988]], "relaxed_in": "r²SCAN+rVV10", "before_relaxation": {"source": "a guess, made by putting other elements into a known structure and scaling its cell", "space_group": "C2/m", "cell": {"a": 15.53, "b": 4.224, "c": 7.317, "beta": 117.58}, "sites": [["Np", "2a", 0, 0, 0], ["Sb", "2d", 0, 0.5, 0.5], ["Se", "4i", 0.1144, 0, 0.7963], ["Se", "4i", 0.3869, 0, 0.7309]]}}, "notes_on_the_results": {"notes": ["Through its 6 Se, Np shares edges with 2 Np and 4 Sb. Through its 6 Se, Sb shares edges with 4 Np and 2 Sb.", "The strongest bonds, judged by their lengths, form layers, and the shortest contact between those is Se–Se at 3.76 Å.", "The formation energy is relative to α-Np, rhombohedral Sb and trigonal Se."]}, "run_times": {"relaxation_and_ground_state": ["The learned potential PET-OMat, first guess at the structure, which DFT may not use (6 atoms): 9 s on 4 vCPUs (AMD EPYC).", "r²SCAN+rVV10 single point (6 atoms, 48 k-points, spin-polarised): 1.9 min on 4 vCPUs (Intel Xeon).", "r²SCAN+rVV10 single point, 22 runs (spin-polarised, light settings): from 33 s (6 atoms, 192 k-points) to 10 min (24 atoms, 60 k-points) on 16 vCPUs (Intel Xeon), summing to 54 min.", "r²SCAN+rVV10 relaxation, 7 runs (spin-polarised): from 4.0 min (12 atoms, 288 k-points, 4 steps) to 19 min (24 atoms, 144 k-points, 6 steps) on 16 vCPUs (Intel Xeon), summing to 54 min.", "r²SCAN+rVV10 single point with band energies (12 atoms, 288 k-points, bands at 232 k-points, spin-polarised): 9.4 min on 16 vCPUs (Intel Xeon).", "r²SCAN+rVV10 single point with density of states (12 atoms, 54 k-points, 432-point k-mesh for the density of states, spin-polarised): 4.6 min on 16 vCPUs (Intel Xeon).", "r²SCAN+rVV10+SOC single point with density of states (12 atoms, 54 k-points, 432-point k-mesh for the density of states): 19 min on 16 vCPUs (Intel Xeon).", "Together these used 38 vCPU-hours."]}}